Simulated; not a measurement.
{"formula": "Cs4SrSn3Se9", "space_group": "R3", "property": "spin–orbit splittings at the band edges", "method": {"name": "r²SCAN with spin–orbit coupling", "program": "dft", "known_error": "In our tests on 11 semiconductors with no atom heavier than tellurium, r²SCAN's split-off energies were typically 5% under the measured ones (in Carrier and Wei, arXiv:cond-mat/0403409), while its gaps are usually too narrow, and its spin splittings have had only one test against measurement (Sakano et al., arXiv:1205.3005)."}, "notes": ["The bands, and so the gap, were made self-consistent with spin–orbit coupling, with no atom moved.", "Coordinates of k are in the reciprocal axes of the conventional cell.", "The remaining notes are on the crystal's structure and ground state.", "The gap in r²SCAN+rVV10 is typically 20 to 30% too narrow, by our tests."], "structure": {"cell": {"a": 14.534, "c": 9.732}, "sites": [["Cs", "3a", 0, 0, 0], ["Cs", "9b", 0.0043, 0.5614, 0.3191], ["Sr", "3a", 0, 0, 0.4622], ["Sn", "9b", 0.0149, 0.4426, 0.9172], ["Se", "9b", 0.0268, 0.4331, 0.6545], ["Se", "9b", 0.0312, 0.8372, 0.2918], ["Se", "9b", 0.1719, 0.0545, 0.6874]], "relaxed_in": "r²SCAN+rVV10", "starting_structure": "a measured one from the Crystallography Open Database"}, "values": {"r²SCAN_gap_without_the_coupling_eV": 2.13, "r²SCAN_gap_with_the_coupling_eV": 2.1, "valence_top_at": "near k = (0.17, 0.17, 0)", "conduction_bottom_at": "Γ", "valence_spin_splitting_meV": 23, "valence_spin_splitting_coefficient_α_eV_Å": 0.05, "conduction_spin_splitting_meV": 0, "conduction_spin_splitting_coefficient_α_eV_Å": 0.08}, "ground_state": {"method": "r²SCAN+rVV10", "program": "dft", "energy_above_hull_meV_per_atom": 0, "magnetic_order": "none"}, "notes_on_the_results": {"notes": ["Without the coupling, neither edge is a threefold level that lies clear of the other bands, so no split-off energy is given.", "Spins at the valence edge: the band's two branches lie 23 meV apart. The edge lies 0.144 Å⁻¹ from Γ, where time reversal makes them meet, and 3.3 meV higher than the band there. Near Γ they part by 2αk, with a linear coefficient α of 0.05 eV Å across [0 0 1] and under 0.05 along it. The spins point towards the point or away from it, in a radial pattern, one way where k lies along [0 0 1] and the other way where it lies across that. Their component along any one axis makes up at most 43% of their squared length, with each direction of k weighted by its splitting squared. Rashba's pattern makes up 2% of the spins' squared length, with the same weights.", "Spins at the conduction edge: the band's two branches lie within 1 meV of each other. Near Γ they part by 2αk, with a linear coefficient α of 0.08 eV Å across [0 0 1] and under 0.05 along it. The spins mix Rashba's pattern with a radial one. Their component along any one axis makes up at most 46% of their squared length, with each direction of k weighted by its splitting squared. Rashba's pattern makes up 38% of the spins' squared length, with the same weights."]}, "run_times": {"this_property": ["r²SCAN single point (17 atoms, 3×3×3 k-mesh): 29 s on 4 vCPUs (AMD EPYC).", "r²SCAN single point (17 atoms, 80 k-points): 22 s on 16 vCPUs (AMD EPYC).", "r²SCAN single point with band energies, 2 runs (17 atoms, 3×3×3 k-mesh): 26 s (bands at 26 k-points) and 34 s (bands at 48 k-points) on 16 vCPUs (AMD EPYC).", "r²SCAN+SOC single point with band energies (17 atoms, 3×3×3 k-mesh, with a search for the band edges over many further k-points): 2.0 min on 16 vCPUs (AMD EPYC).", "Together these used 55 vCPU-minutes."]}}